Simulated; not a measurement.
{"formula": "Na5Pu3O12", "space_group": "P-62m", "property": "relaxed structure and formation energy", "method": {"name": "r²SCAN", "program": "dft", "known_error": "On compounds of Pa to Cm in our tests, with or without rVV10, it missed over 50 measured formation enthalpies by 0.07 to 0.08 eV per atom and 147 volumes by 2.2% on average."}, "notes": ["A learned potential took the relaxation's first steps, and DFT finished it. No distortion of lower symmetry was looked for, except any that an order of spins or orbitals brings, so the crystal may be unstable against one.", "The values with spin–orbit coupling rest on a further run, with no atom moved and the spins started along c. All the others leave it out. With Pa to Cm we haven't tested the coupling's effect on the formation energy against measurement, and it can differ much between functionals and between programs.", "The hull is built from a list of measured and predicted phases of these elements, in the same method. Most of those were relaxed by a learned potential and then loosely by DFT, which in a few left the potential's cell as it was.", "In our tests the cohesive energies of Th to Cm missed by up to 1 eV per atom.", "The density takes Pu's mass number as 244.", "The states at the Fermi level are averaged over about 0.1 eV.", "A label such as Na1 counts that element's sites, in the structure's order.", "The formation energy is relative to bcc Na, distorted δ-Pu (not its usual form, antiferromagnetic in r²SCAN, unlike the real metal) and O₂ molecules.", "Our list of phases has no other structure of this formula, so none was compared.", "A partly filled 5f shell has several states in r²SCAN, and a calculation can end in one that is up to 0.1 eV per atom above the lowest, with another gap and another ranking of the magnetic orders.", "The moments on plutonium are the spins alone, without the orbital moment, which opposes the spin and is usually as large or larger. The real moments on plutonium, and their order, may be quite different, or they may vanish.", "Plutonium has no stable isotope, so this crystal is radioactive.", "r²SCAN can give a metal moments that are too large, or that the real one lacks, and can choose the wrong order."], "caution": "Some of these results are doubtful; see the notes after them.", "values": {"formation_energy_eV_per_atom": -2.413, "energy_above_hull_meV_per_atom": 26, "cohesive_energy_eV_per_atom": 4.87, "band_gap_eV": 0.0, "states_at_fermi_level_per_eV_per_atom": 0.22, "unenhanced_sommerfeld_coefficient_mJ_per_K2_per_mol_of_atoms": 0.51, "density_g_per_cm3": 6.33, "volume_Å3_per_atom": 13.64, "magnetic_order": "ferromagnetic", "kind_of_order_is_decided_in_this_method": false, "net_moment_μB_per_formula_unit": 5.0, "formation_energy_with_spin_orbit_eV_per_atom": -2.488, "band_gap_with_spin_orbit_eV": 0.0, "states_at_fermi_level_with_spin_orbit_per_eV_per_atom": 0.26, "dimensions_of_bonding": 3, "is_polar": false, "nearest_neighbours_Å": {"Pu–O": 1.86, "Na–O": 2.32}, "neighbours": {"Na1": "9 O (6 at 2.52 and 3 at 2.78 Å)", "Na2": "7 O (1 at 2.32, 2 at 2.44 and 4 at 2.54 Å)", "Pu": "6 O (2 at 1.86 and 4 at 2.15 Å, the nearest two 177° apart) [PuO₆ octahedron, uneven bonds, angles 74 to 106°]", "O1": "2 Pu at 2.15 Å and 3 Na (1 at 2.32 and 2 at 2.78 Å)", "O2": "2 Pu at 2.15 Å (106° apart) and 2 Na at 2.44 Å", "O3": "1 Pu at 1.86 Å and 4 Na (2 at 2.52 and 2 at 2.54 Å)"}, "shortest_distances_of_other_pairs_Å": {"Na–Na": 3.43, "Pu–Pu": 3.43, "Na–Pu": 3.47}, "lowest_mixture_of_other_formulas": [{"formula": "Na2PuO4", "space_group": "Pbam", "share_of_atoms": 0.7, "formation_energy_eV_per_atom": -2.465, "structure_is_by_analogy": true}, {"formula": "Na2Pu2O7", "space_group": "P2_1/m", "share_of_atoms": 0.275, "formation_energy_eV_per_atom": -2.595, "structure_is_by_analogy": true}, {"formula": "O2", "space_group": "C2/m", "share_of_atoms": 0.025, "formation_energy_eV_per_atom": -0.028, "structure_is_from": "the Materials Project"}], "energy_above_that_mixture_meV_per_atom": 26}, "structure": {"cell": {"a": 9.583, "c": 3.429}, "sites": [["Na", "2c", "1/3", "2/3", 0], ["Na", "3f", 0.2869, 0, 0], ["Pu", "3g", 0.6637, 0, 0.5], ["O", "3f", 0.5287, 0, 0], ["O", "3f", 0.7992, 0, 0], ["O", "6k", 0.2191, 0.4435, 0.5]], "relaxed_in": "r²SCAN", "before_relaxation": {"source": "a calculated one from the Alexandria database", "space_group": "P-62m", "cell": {"a": 9.77, "c": 3.442}, "sites": [["Na", "2c", "1/3", "2/3", 0], ["Na", "3f", 0.2912, 0, 0], ["Pu", "3g", 0.6665, 0, 0.5], ["O", "3f", 0.5342, 0, 0], ["O", "3f", 0.7989, 0, 0], ["O", "6k", 0.2176, 0.4411, 0.5]]}}, "notes_on_the_results": {"notes": ["Through its 9 O, Na1 shares faces with 5 Na, edges with 6 Pu, and corners with 9 Na. Through its 7 O, Na2 shares faces with 2 Na, edges with 2 Na and 4 Pu, and corners with 6 Na and 2 Pu. Through its 6 O, Pu shares edges with 8 Na and 2 Pu, and corners with 2 Na.", "The relaxed crystal is itself among the listed phases, one from Alexandria.", "The magnetic order is undecided, since the lowest states are too close to rank with confidence.", "Its electrons could fill whole bands, but these overlap the next by at least 0.83 eV. r²SCAN puts the filled 5f levels of plutonium too high and the empty ones too low, which can close a gap, and then makes its magnetic order unreliable. Such salts are usually insulators, so the real crystal may well have a gap."]}, "run_times": {"relaxation_and_ground_state": ["The learned potential PET-OMat, first guess at the structure, which DFT may not use (20 atoms): 11 s on 4 vCPUs (AMD EPYC).", "r²SCAN single point, 4 runs (20 atoms): from 46 s (160 k-points, light settings) to 1.8 min (160 k-points, spin-polarised, light settings) on 4 vCPUs (Intel Xeon), summing to 5.1 min.", "r²SCAN single point, 22 runs (spin-polarised): from 35 s (40 atoms, 80 k-points, light settings) to 16 min (80 atoms, 36 k-points, light settings) on 16 vCPUs, summing to 98 min.", "r²SCAN relaxation, 2 runs (spin-polarised): 2.6 min (20 atoms, 176 k-points, 7 steps) and 11 min (40 atoms, 96 k-points, 6 steps) on 16 vCPUs (Intel Xeon).", "r²SCAN single point with band energies, 2 runs (20 atoms, 504 k-points, spin-polarised): 89 s (bands at 18 k-points) and 2.5 min (bands at 104 k-points) on 16 vCPUs (Intel Xeon).", "r²SCAN single point with density of states (20 atoms, 81 k-points, 648-point k-mesh for the density of states, spin-polarised): 45 s on 16 vCPUs (Intel Xeon).", "r²SCAN+SOC single point with density of states (20 atoms, 81 k-points, 648-point k-mesh for the density of states): 4.0 min on 16 vCPUs (Intel Xeon).", "Together these used 32 vCPU-hours."]}}